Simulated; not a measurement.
{"formula": "ScZr2Zn", "space_group": "I4/mmm", "property": "electric field gradients and quadrupole couplings", "method": {"name": "r²SCAN", "program": "dft", "known_error": "In our tests on 74 crystals, 83 quadrupole couplings of various elements lay typically 10% from the measured ones, and within 25% four times in five, though small ones can be far off."}, "notes": ["The gradients are for atoms at rest. Vzz is the tensor's principal value of largest size. A coupling is the size of eQVzz/h, for the isotope's tabulated quadrupole moment Q (Stone, IAEA, INDC(NDS)-0833, 2021). A site's number counts its element's sites in the structure's order."], "caution": "Some of these results are doubtful; see the notes after them.", "values": {"sites": {"Sc": {"Vzz_1e21_V_per_m2": 0.31, "asymmetry": 0.0, "Vzz_axis": "along c", "isotope": "45Sc", "quadrupole_coupling_size_MHz": 1.65, "highest_NQR_line_MHz": 0.355}, "Zr1": {"Vzz_1e21_V_per_m2": 1.57, "asymmetry": 0.47, "isotope": "91Zr", "quadrupole_coupling_size_MHz": 6.7, "highest_NQR_line_MHz": 1.93}, "Zr2": {"Vzz_1e21_V_per_m2": 0.04, "asymmetry": 0.0, "isotope": "91Zr", "quadrupole_coupling_size_MHz": 0.188, "highest_NQR_line_MHz": 0.057}, "Zn": {"Vzz_1e21_V_per_m2": -2.23, "asymmetry": 0.0, "isotope": "67Zn", "quadrupole_coupling_size_MHz": 6.58, "highest_NQR_line_MHz": 1.97}}}, "structure": {"cell": {"a": 4.576, "c": 16.036}, "sites": [["Sc", "4e", 0, 0, 0.14], ["Zr", "4c", 0, 0.5, 0], ["Zr", "4e", 0, 0, 0.3634], ["Zn", "4d", 0, 0.5, 0.25]], "relaxed_in": "r²SCAN", "starting_structure": "a calculated one from the Alexandria database"}, "ground_state": {"method": "r²SCAN", "program": "dft", "energy_above_hull_meV_per_atom": 37, "magnetic_order": "none"}, "notes_on_the_results": {"notes": ["At Zr1, Zr2 and Zn, a coarser mesh of k-points may change the gradient by up to a quarter, or by 0.04 × 10²¹ V/m² where it is small."]}, "run_times": {"this_property": ["r²SCAN single point with electric field gradients (8 atoms, 2,352 k-points): 12 s on 16 vCPUs (AMD EPYC).", "r²SCAN single point with electric field gradients (8 atoms, 1,125 k-points): 21 s on 4 vCPUs (AMD EPYC).", "Together these used 4.6 vCPU-minutes."]}}